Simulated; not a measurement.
{"formula": "Na5Ti2Si2O9(PO4)", "space_group": "P-1", "property": "Bader charges", "method": {"name": "r²SCAN, with Bader's analysis of the density", "program": "our DFT code", "known_error": "In our tests on over 100 crystals, our DFT code's and VASP's mean charges of an element differed by 0.01 e in the median, and by about 0.3 e at most, in perchlorates, where our DFT code's match a calculation with all the electrons."}, "notes": ["Sites are numbered by element in the order of the structure's list, and are given only where an element's atoms differ by 0.05 e or more.", "A Bader charge is not an oxidation state: in a salt it's usually smaller, and in an alloy it also counts how the atoms share the space.", "Our own script averages the atoms' charges, and gives any maximum of the density on a bond between two like atoms of a non-metal or metalloid to those atoms.", "The remaining notes are on the crystal's structure and ground state.", "In a wide-gap oxide of Ti, V, Nb, Ta, Mo or W, the gap in r²SCAN is typically 0 to 15% below the measured edge of absorption, by our tests."], "structure": {"cell": {"a": 5.393, "b": 7.086, "c": 14.453, "alpha": 99.94, "beta": 96.61, "gamma": 90.6}, "sites": [["Na", "2i", 0.1753, 0.4223, 0.2323], ["Na", "2i", 0.2431, 0.7414, 0.4166], ["Na", "2i", 0.2425, 0.1192, 1.0024], ["Na", "2i", 0.3229, 0.0316, 0.638], ["Na", "2i", 0.3261, 0.5401, 0.6032], ["Ti", "2i", 0.1729, 0.9299, 0.2216], ["Ti", "2i", 0.2229, 0.6176, 0.0105], ["Si", "2i", 0.3233, 0.7953, 0.8233], ["Si", "2i", 0.3529, 0.3585, 0.8019], ["P", "2i", 0.1778, 0.2263, 0.4311], ["O", "2i", 0.0524, 0.8721, 0.7919], ["O", "2i", 0.082, 0.4236, 0.0682], ["O", "2i", 0.0986, 0.2388, 0.7562], ["O", "2i", 0.1022, 0.7753, 0.5592], ["O", "2i", 0.1374, 0.829, 0.0911], ["O", "2i", 0.2345, 0.0343, 0.3647], ["O", "2i", 0.2511, 0.4014, 0.3888], ["O", "2i", 0.3197, 0.5703, 0.7687], ["O", "2i", 0.3313, 0.2304, 0.5279], ["O", "2i", 0.3606, 0.7999, 0.9358], ["O", "2i", 0.4121, 0.3937, 0.9173], ["O", "2i", 0.411, 0.7278, 0.2501], ["O", "2i", 0.4541, 0.0942, 0.2113]], "relaxed_in": "r²SCAN", "starting_structure": "a calculated one from the Materials Project"}, "values": {"mean_charges_e": {"Na": 0.89, "Ti": 2.39, "Si": 3.32, "P": 3.86, "O": -1.52}, "charges_of_unlike_sites_e": {"Ti1": 2.44, "Ti2": 2.35, "O1": -1.5, "O2": -1.21, "O3": -1.54, "O4": -1.61, "O5": -1.18, "O6": -1.54, "O7": -1.62, "O8": -1.71, "O9": -1.61, "O10": -1.56, "O11": -1.56, "O12": -1.56, "O13": -1.53}, "mean_basin_volumes_Å3": {"Na": 8.5, "Ti": 6.9, "Si": 2.8, "P": 2.8, "O": 15.8}}, "ground_state": {"method": "r²SCAN", "program": "our DFT code", "energy_above_hull_meV_per_atom": 0, "magnetic_order": "none"}, "run_times": {"this_property": ["Our DFT code, r²SCAN single point with Bader charges (46 atoms, 80 k-points): 48 s on 16 vCPUs (AMD EPYC)."]}}